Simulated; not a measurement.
{"material": "amorphous SiO₂/largely crystalline HfO₂ with an oxide layer of 50% Na and 50% Ti", "family": "dipole layers between amorphous silica and largely crystalline hafnia", "design": {"dopant": "Ti", "codopant": "Na", "share": 50}, "added_cations_1e14_per_cm2": {"Na": 3.63, "Ti": 3.63}, "method": "Learned potentials made this structure. NEP89 quenched the two films, and PET-MAD relaxed them, and then, with every mass set to 25 u, melted the middle of the stack at 5000 K, held it at 3200 K for 4.5 ps, cooled it to 1400 K in 9 ps and then to 100 K, and relaxed it. r²SCAN at 500 eV (PAW, Γ point, dipole correction) then relaxed it for up to 12 steps, towards 0.12 eV/Å. Atoms tagged 0 stayed where the potentials put them, and those tagged 2 moved as one body. The undoped stacks' and crystalline oxides' values were calculated beforehand in the DFT code, with the same PAW files. A threshold shift is the vacuum step of a blank, which is the same stack with a layer of HfO₂, less this stack's.", "check_against_measurements": "This method missed its check: for six elements, differences between mean shifts were 0.32 V off, where 0.25 was allowed and predicting no change gives 0.44. That supports a large change's direction, and not its size. The other quantities are unchecked. No measured shift was compared for Na. Measured with Ti alone, in other stacks: about +0.25 V for 1 nm of its oxide (Maeng et al., Applied Physics Letters 96, 082905, 2010).", "limits": "There is no silicon channel, gate metal or fixed charge, and the layer was put at the interface by hand. The potentials have no explicit long-range electrostatics. PET-MAD's energies favour large dipoles more than r²SCAN's do, so it probably exaggerates differences between layers. The slab's free faces can set its gap. The melt's height is fixed by an assumed volume for each oxide, which the added thickness mostly repeats.", "note": "This is one small glass. Its step scatters from glass to glass by 0.6 to 1.2 V, depending on the layer, so only the mean of many is a prediction. A state's shares are as the DFT code divides it among the atoms, and another division would give other shares.", "zero_of_the_shifts": "The blank only adds HfO₂ to HfO₂, which should shift nothing, yet its vacuum step lies 0.26 ± 0.05 V from that of the stack with no layer, for an unknown cause. So the zero of these shifts is unsure by about that much, and those from the blank were mostly more negative than the measured ones.", "threshold_shift_of_all_cells_V": {"mean": -0.97, "standard_error": 0.075, "cells": 127, "mean_from_the_stack_with_no_layer": -0.704}, "r2SCAN": {"vacuum_step_hafnia_less_silica_eV": -0.646, "slab_gap_eV": 2.969, "highest_filled_state_shares": {"Si": 0.0, "O": 0.95, "Hf": 0.05, "Ti": 0.0, "Na": 0.0}, "lowest_empty_state_shares": {"Si": 0.01, "O": 0.23, "Hf": 0.02, "Ti": 0.73, "Na": 0.0}, "threshold_shift_V": -0.827, "largest_force_left_eV_per_angstrom": 0.117, "dopants": {"Na": {"effective_coordination_number": 4.82, "oxygen_bond_angstrom": 2.376, "share_of_its_oxygens_on_Si": 0.58, "share_of_its_oxygens_on_Hf": 0.58}, "Ti": {"effective_coordination_number": 4.65, "oxygen_bond_angstrom": 1.884, "share_of_its_oxygens_on_Si": 0.44, "share_of_its_oxygens_on_Hf": 0.61}}, "Si_O_Si_bridges": 39, "oxygens_on_one_Si": 19, "O_O_bonds": 0}, "structure_from_the_learned_potentials": {"cell_angstrom": [10.5, 10.5, 29.0], "elements": "Si Si O O O O O Si O O Si O O O Si O O O Si O O Si Si O O O O Si O O O O Si O Si O Si O Si O O O O O Si O Si Si Si O O Si Si O O O O O O Si O O O O O Si O Si Si O Si O O O O Hf O Hf Hf Hf O O O O O O Hf Hf Hf O O O Hf Hf Hf O O O O O Hf O O O O Hf Hf O O Hf O Hf O O O Hf Hf O O O Hf Hf O O Hf O Hf Hf O Hf O Hf O O O O O O O O O O O O O Ti O O Ti O O Na Ti O Na Na O O O Ti Na O", "tags": "000111010100000011001001000110110001111011011111100000000101101100010110222122122112112112122112112122221111222212121212121111222122111111112222111111111111111111", "positions_angstrom": [[7.484, 8.54, 6.462], [7.099, 0.85, 6.45], [1.597, 6.34, 6.12], [5.712, 0.229, 12.4], [4.806, 4.422, 12.058], [8.233, 0.249, 11.86], [4.735, 9.194, 9.128], [1.854, 9.146, 12.007], [6.748, 2.186, 5.584], [0.304, 9.937, 11.79], [2.865, 2.581, 6.587], [6.34, 3.605, 7.695], [8.898, 7.745, 6.508], [1.711, 3.65, 6.15], [1.023, 4.974, 6.761], [5.766, 0.5, 7.35], [1.046, 1.907, 14.403], [7.242, 4.801, 12.729], [5.43, 6.338, 6.225], [4.28, 2.982, 5.947], [6.71, 2.514, 11.485], [6.027, 9.98, 8.601], [9.657, 0.68, 8.281], [10.048, 1.972, 11.47], [5.428, 6.012, 7.84], [2.886, 7.628, 8.076], [1.308, 4.886, 8.363], [10.465, 5.772, 16.499], [0.976, 7.914, 12.774], [9.919, 5.189, 6.569], [6.558, 0.361, 9.86], [0.281, 4.317, 12.814], [6.574, 5.019, 8.477], [10.076, 2.051, 9.075], [5.82, 3.424, 6.154], [3.588, 4.65, 9.786], [6.776, 0.878, 11.382], [2.67, 2.973, 12.923], [10.037, 8.533, 16.301], [6.456, 7.503, 5.796], [1.614, 3.203, 10.331], [9.63, 6.782, 11.092], [7.07, 8.876, 8.01], [0.186, 7.162, 15.651], [6.293, 4.116, 11.55], [6.565, 4.765, 10.076], [7.583, 6.087, 13.662], [2.396, 1.517, 13.55], [9.71, 0.384, 11.139], [3.097, 2.569, 8.186], [2.08, 8.963, 5.99], [1.762, 10.338, 6.821], [2.645, 7.499, 6.472], [8.332, 1.097, 7.47], [2.472, 10.2, 8.264], [7.482, 9.965, 5.65], [10.321, 6.966, 8.52], [2.414, 8.86, 10.463], [4.007, 6.961, 5.782], [10.483, 6.033, 9.928], [2.476, 0.286, 12.493], [2.395, 1.121, 6.066], [9.482, 10.278, 9.614], [9.828, 4.478, 9.995], [0.201, 0.15, 7.15], [9.241, 6.435, 7.399], [7.943, 5.784, 8.09], [10.453, 3.018, 10.291], [3.154, 8.936, 8.998], [1.29, 5.708, 17.487], [2.464, 3.839, 9.045], [5.884, 4.93, 5.498], [5.604, 4.146, 21.486], [5.606, 7.647, 21.479], [8.132, 0.653, 21.68], [6.711, 7.959, 15.494], [8.129, 7.651, 21.677], [4.347, 0.646, 23.063], [0.736, 0.649, 19.299], [9.597, 4.149, 23.075], [2.877, 7.643, 21.67], [6.86, 7.549, 13.479], [5.251, 4.567, 17.662], [0.357, 0.659, 21.482], [1.716, 9.423, 19.799], [2.742, 3.938, 15.715], [4.349, 4.144, 23.068], [1.571, 7.734, 18.757], [8.326, 2.14, 18.037], [5.637, 2.398, 23.443], [6.798, 2.474, 19.73], [0.353, 4.147, 21.492], [9.598, 7.65, 23.064], [4.393, 9.987, 13.62], [7.224, 5.438, 17.515], [3.198, 2.392, 23.498], [10.385, 8.454, 17.881], [4.025, 6.767, 15.938], [0.389, 9.401, 23.426], [6.256, 7.386, 17.384], [1.766, 9.397, 21.959], [0.355, 7.645, 21.481], [2.881, 0.65, 21.673], [3.199, 9.394, 23.484], [7.574, 3.649, 16.945], [5.818, 0.519, 19.177], [0.97, 4.192, 19.334], [3.277, 8.605, 12.885], [8.448, 5.905, 23.497], [9.601, 0.65, 23.066], [5.608, 0.657, 21.484], [1.762, 2.397, 21.972], [9.131, 5.972, 17.364], [5.637, 9.398, 23.431], [1.398, 6.079, 19.929], [7.014, 5.899, 21.968], [2.869, 4.6, 11.709], [8.129, 4.15, 21.689], [0.038, 4.525, 15.483], [3.199, 5.899, 23.494], [3.402, 5.207, 17.043], [7.016, 9.401, 21.967], [9.849, 3.492, 18.594], [6.838, 0.834, 17.611], [4.934, 3.648, 19.43], [6.669, 5.92, 19.564], [4.346, 7.644, 23.058], [1.761, 5.894, 21.971], [8.45, 9.4, 23.495], [5.65, 7.729, 19.362], [0.388, 5.901, 23.443], [7.013, 2.4, 21.974], [0.225, 9.749, 15.469], [4.335, 1.874, 18.969], [1.576, 2.361, 19.914], [3.704, 7.104, 18.564], [3.05, 4.235, 18.832], [2.245, 5.565, 13.457], [6.787, 9.288, 19.882], [9.386, 0.683, 18.959], [8.45, 2.399, 23.502], [5.637, 5.898, 23.435], [0.389, 2.396, 23.445], [2.878, 4.146, 21.686], [7.152, 5.9, 15.286], [0.222, 6.236, 12.54], [1.362, 1.093, 17.398], [4.739, 9.428, 18.373], [0.344, 1.002, 15.926], [8.466, 8.656, 15.881], [9.166, 6.356, 13.592], [2.245, 7.512, 14.625], [1.427, 4.08, 14.27], [5.088, 9.188, 15.367], [3.506, 1.823, 16.802], [8.589, 3.413, 14.858], [1.38, 5.908, 10.827], [3.527, 1.009, 14.611], [9.268, 1.662, 16.218], [4.03, 8.326, 16.976], [9.024, 8.622, 12.815], [2.341, 8.654, 16.978]]}, "structure_after_r2SCAN": {"cell_angstrom": [10.5, 10.5, 29.0], "elements": "Si Si O O O O O Si O O Si O O O Si O O O Si O O Si Si O O O O Si O O O O Si O Si O Si O Si O O O O O Si O Si Si Si O O Si Si O O O O O O Si O O O O O Si O Si Si O Si O O O O Hf O Hf Hf Hf O O O O O O Hf Hf Hf O O O Hf Hf Hf O O O O O Hf O O O O Hf Hf O O Hf O Hf O O O Hf Hf O O O Hf Hf O O Hf O Hf Hf O Hf O Hf O O O O O O O O O O O O O Ti O O Ti O O Na Ti O Na Na O O O Ti Na O", "tags": "000111010100000011001001000110110001111011011111100000000101101100010110222122122112112112122112112122221111222212121212121111222122111111112222111111111111111111", "positions_angstrom": [[7.484, 8.54, 6.462], [7.099, 0.85, 6.45], [1.597, 6.34, 6.12], [5.758, 0.175, 12.376], [4.863, 4.43, 12.059], [8.267, 0.23, 11.839], [4.735, 9.194, 9.128], [1.882, 9.105, 11.986], [6.748, 2.186, 5.584], [0.345, 9.932, 11.776], [2.865, 2.581, 6.587], [6.34, 3.605, 7.695], [8.898, 7.745, 6.508], [1.711, 3.65, 6.15], [1.023, 4.974, 6.761], [5.766, 0.5, 7.35], [1.106, 1.834, 14.28], [7.319, 4.724, 12.685], [5.43, 6.338, 6.225], [4.28, 2.982, 5.947], [6.718, 2.477, 11.463], [6.027, 9.98, 8.601], [9.657, 0.68, 8.281], [10.07, 1.955, 11.468], [5.428, 6.012, 7.84], [2.886, 7.628, 8.076], [1.308, 4.886, 8.363], [10.508, 5.632, 16.425], [0.992, 7.895, 12.751], [9.919, 5.189, 6.569], [6.586, 0.351, 9.844], [0.291, 4.245, 12.726], [6.574, 5.019, 8.477], [10.076, 2.051, 9.075], [5.82, 3.424, 6.154], [3.605, 4.64, 9.76], [6.81, 0.847, 11.366], [2.732, 2.928, 12.816], [10.117, 8.41, 16.201], [6.456, 7.503, 5.796], [1.62, 3.193, 10.316], [9.653, 6.764, 11.085], [7.07, 8.876, 8.01], [0.225, 7.017, 15.569], [6.332, 4.08, 11.529], [6.584, 4.748, 10.066], [7.646, 6.018, 13.604], [2.478, 1.48, 13.454], [9.747, 0.37, 11.125], [3.097, 2.569, 8.186], [2.08, 8.963, 5.99], [1.762, 10.338, 6.821], [2.645, 7.499, 6.472], [8.332, 1.097, 7.47], [2.472, 10.2, 8.264], [7.482, 9.965, 5.65], [10.321, 6.966, 8.52], [2.42, 8.819, 10.444], [4.007, 6.961, 5.782], [10.495, 6.02, 9.917], [2.546, 0.238, 12.419], [2.395, 1.121, 6.066], [9.507, 10.26, 9.603], [9.836, 4.469, 9.97], [0.201, 0.15, 7.15], [9.241, 6.435, 7.399], [7.943, 5.784, 8.09], [10.461, 3.016, 10.298], [3.154, 8.936, 8.998], [1.374, 5.574, 17.35], [2.463, 3.835, 9.041], [5.884, 4.93, 5.498], [5.712, 3.953, 21.321], [5.714, 7.454, 21.314], [8.24, 0.46, 21.515], [6.778, 7.907, 15.414], [8.237, 7.458, 21.512], [4.456, 0.453, 22.898], [0.796, 0.458, 19.14], [9.705, 3.956, 22.91], [2.986, 7.45, 21.505], [6.918, 7.472, 13.403], [5.319, 4.402, 17.479], [0.465, 0.466, 21.317], [1.816, 9.251, 19.65], [2.771, 3.861, 15.564], [4.457, 3.952, 22.904], [1.636, 7.554, 18.656], [8.414, 1.985, 17.866], [5.745, 2.206, 23.278], [6.919, 2.304, 19.559], [0.461, 3.954, 21.327], [9.706, 7.457, 22.899], [4.435, 9.926, 13.574], [7.287, 5.296, 17.346], [3.306, 2.199, 23.333], [10.47, 8.354, 17.782], [4.116, 6.657, 15.799], [0.497, 9.208, 23.261], [6.333, 7.265, 17.262], [1.874, 9.204, 21.794], [0.463, 7.452, 21.316], [2.99, 0.457, 21.508], [3.307, 9.202, 23.319], [7.668, 3.513, 16.78], [5.929, 0.35, 19.023], [1.078, 3.989, 19.18], [3.306, 8.55, 12.852], [8.556, 5.712, 23.332], [9.709, 0.458, 22.901], [5.716, 0.464, 21.319], [1.87, 2.204, 21.807], [9.201, 5.839, 17.322], [5.745, 9.205, 23.266], [1.518, 5.873, 19.778], [7.122, 5.706, 21.803], [2.933, 4.604, 11.699], [8.237, 3.957, 21.524], [0.038, 4.384, 15.405], [3.307, 5.706, 23.329], [3.487, 5.1, 16.904], [7.124, 9.208, 21.802], [9.979, 3.313, 18.382], [6.922, 0.67, 17.435], [5.037, 3.499, 19.268], [6.701, 5.722, 19.406], [4.454, 7.451, 22.893], [1.869, 5.701, 21.806], [8.558, 9.207, 23.33], [5.72, 7.562, 19.223], [0.496, 5.708, 23.278], [7.121, 2.208, 21.809], [0.33, 9.596, 15.339], [4.453, 1.719, 18.837], [1.669, 2.154, 19.749], [3.766, 6.937, 18.417], [3.141, 4.044, 18.653], [2.204, 5.522, 13.405], [6.88, 9.104, 19.716], [9.444, 0.536, 18.821], [8.558, 2.206, 23.337], [5.745, 5.705, 23.27], [0.497, 2.203, 23.28], [2.986, 3.953, 21.521], [7.208, 5.824, 15.21], [0.284, 6.188, 12.524], [1.436, 0.941, 17.244], [4.787, 9.278, 18.278], [0.417, 0.856, 15.781], [8.542, 8.564, 15.809], [9.223, 6.286, 13.557], [2.288, 7.444, 14.576], [1.408, 3.961, 14.197], [5.144, 9.12, 15.296], [3.547, 1.754, 16.716], [8.609, 3.236, 14.682], [1.394, 5.889, 10.808], [3.601, 0.987, 14.527], [9.325, 1.488, 16.044], [4.081, 8.204, 16.862], [9.03, 8.514, 12.624], [2.388, 8.489, 16.855]]}, "run_times": ["melt and quench of 2 cells with the learned potential PET-MAD, 64 runs (162 atoms): 1,758 to 5,861 s each on 4 vCPUs (AMD EPYC, Intel Xeon).", "r²SCAN relaxation, 127 runs (162 atoms): 90 to 885 s each on 16 vCPUs (AMD EPYC, Intel Xeon).", "HSE06 single point, 4 runs (162 atoms): 445 to 780 s each on 16 vCPUs (AMD EPYC, Intel Xeon)."]}